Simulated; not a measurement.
{"formula": "GdMoO4Br", "space_group": "P-1", "property": "Bader charges", "method": {"name": "r²SCAN, with Bader's analysis of the density", "program": "our DFT code", "known_error": "In our tests on over 100 crystals, our DFT code's and VASP's mean charges of an element differed by 0.01 e in the median, and by about 0.3 e at most, in perchlorates, where our DFT code's match a calculation with all the electrons."}, "notes": ["Sites are numbered by element in the order of the structure's list, and are given only where an element's atoms differ by 0.05 e or more.", "A Bader charge is not an oxidation state: in a salt it's usually smaller, and in an alloy it also counts how the atoms share the space.", "Our own script averages the atoms' charges, and gives any maximum of the density on a bond between two like atoms of a non-metal or metalloid to those atoms.", "The remaining notes are on the crystal's structure and ground state.", "The gap in r²SCAN is typically 20 to 30% too narrow, by our tests.", "r²SCAN can choose the wrong magnetic order, or give one to a crystal that really has none."], "caution": "The crystal's structure or ground state is in some doubt; see the notes after the results.", "values": {"mean_charges_e": {"Gd": 2.23, "Mo": 2.76, "O": -1.08, "Br": -0.69}, "charges_of_unlike_sites_e": {"Gd1": 2.27, "Gd2": 2.19, "O1": -1.13, "O2": -1.12, "O3": -1.14, "O4": -1.03, "O5": -1.06, "O6": -1.07, "O7": -1.03, "O8": -1.03}, "mean_basin_volumes_Å3": {"Gd": 14.9, "Mo": 10.8, "O": 16.1, "Br": 36.0}}, "structure": {"cell": {"a": 6.911, "b": 7.283, "c": 11.048, "alpha": 105.4, "beta": 107.39, "gamma": 92.94}, "sites": [["Gd", "2i", 0.1099, 0.3487, 0.2323], ["Gd", "2i", 0.1474, 0.1226, 0.7316], ["Mo", "2i", 0.2314, 0.814, 0.1336], ["Mo", "2i", 0.2742, 0.5929, 0.6289], ["O", "2i", 0.1047, 0.0173, 0.1795], ["O", "2i", 0.1236, 0.6516, 0.2006], ["O", "2i", 0.1586, 0.7932, 0.7003], ["O", "2i", 0.1688, 0.7291, 0.9612], ["O", "2i", 0.1729, 0.5091, 0.4547], ["O", "2i", 0.2125, 0.4184, 0.7009], ["O", "2i", 0.4609, 0.3527, 0.3276], ["O", "2i", 0.5031, 0.1323, 0.7937], ["Br", "2i", 0.2422, 0.014, 0.482], ["Br", "2i", 0.31, 0.2869, 0.0207]], "relaxed_in": "r²SCAN", "starting_structure": "a calculated one from the Materials Project"}, "ground_state": {"method": "r²SCAN", "program": "our DFT code", "energy_above_hull_meV_per_atom": 0, "magnetic_order": "ferrimagnetic", "kind_of_order_is_decided_in_this_method": false}, "notes_on_the_results": {"notes": ["The remaining notes are on the crystal's structure and ground state.", "Learned potentials relaxed some other structures of this formula and put them higher, and DFT didn't calculate them, so one may still be lower.", "The magnetic order is undecided, since the lowest states are too close to rank with confidence. Its opposed Gd moments are equal, as in an antiferromagnet, and it counts as ferrimagnetic only because no symmetry relates their sites."]}, "run_times": {"this_property": ["Our DFT code, r²SCAN single point with Bader charges (28 atoms, 84 k-points, spin-polarised): 98 s on 16 vCPUs (AMD EPYC)."]}}